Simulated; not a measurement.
{"formula": "K2PuO2F4", "space_group": "C2/m", "property": "band gap", "method": {"name": "HSE06, without phonons or spin–orbit coupling", "program": "dft", "known_error": "We have no test on such magnets, and in our tests on four magnetic dioxides of actinides HSE06 missed the measured gap by 0.3 eV on average."}, "notes": ["The least direct gap is taken within one spin.", "Spin–orbit coupling, which is left out, splits a partly filled f shell, and may change this gap markedly.", "Coordinates of k are in the reciprocal axes of the conventional cell.", "The remaining notes are on the crystal's structure and ground state.", "A partly filled 5f shell has several states in r²SCAN, and a calculation can end in one that is up to 0.1 eV per atom above the lowest, with another gap and another ranking of the magnetic orders.", "r²SCAN puts the filled 5f levels of plutonium too high and the empty ones too low, so the real gap may be much wider than r²SCAN's, as it was by 1.5 to 2 eV in our tests of three dioxides.", "r²SCAN can choose the wrong magnetic order, or give one to a crystal that really has none."], "caution": "The crystal's structure or ground state is in some doubt; see the notes after the results.", "values": {"band_gap_eV": 3.94, "gap_type": "indirect", "valence_top_at": "zone-boundary point k = (1, 0, −0.5)", "conduction_bottom_at": "zone-boundary point k = (0.5, 0.5, 0)", "least_direct_gap_eV": 4.02, "least_direct_gap_at": "zone-boundary point k = (1, 0, −0.5)", "band_gap_with_spin_orbit_eV": null}, "structure": {"cell": {"a": 10.261, "b": 6.321, "c": 4.498, "beta": 91.41}, "sites": [["K", "4i", 0.34, 0, 0.6978], ["Pu", "2a", 0, 0, 0], ["O", "4i", 0.127, 0, 0.2717], ["F", "8j", 0.1056, 0.262, 0.7903]], "relaxed_in": "r²SCAN", "starting_structure": "a calculated one from the Alexandria database"}, "ground_state": {"method": "r²SCAN", "program": "dft", "energy_above_hull_meV_per_atom": 17, "band_gap_eV": 1.63, "band_gap_with_spin_orbit_eV": 1.57, "magnetic_order": "ferromagnetic", "kind_of_order_is_decided_in_this_method": false}, "notes_on_the_results": {"notes": ["Both edges belong to the majority spin.", "HSE06 with spin–orbit coupling isn't set up here for magnets. The change that the coupling makes in r²SCAN would leave a gap of 3.87 eV, but what it does to this partly filled shell there needn't hold in HSE06.", "The remaining notes are on the crystal's structure and ground state.", "The ground state's moments on plutonium are the spins alone, without the orbital moments that spin–orbit coupling brings. The real moments on plutonium, and their order, may be quite different, or they may vanish.", "The magnetic order is undecided, since the lowest states are too close to rank with confidence."]}, "run_times": {"this_property": ["HSE06 single point with band energies, 2 runs (9 atoms, 50 k-points, bands at 4 k-points, spin-polarised): 89 s to 2.2 min each on 16 vCPUs (Intel Xeon).", "PBEsol+U single point, 3 runs (9 atoms, 30 k-points, spin-polarised): 12 to 32 s each on 4 vCPUs (Intel Xeon), summing to 65 s.", "PBEsol+U search for the lowest filling of the orbitals (9 atoms, 30 k-points, spin-polarised, light settings): 76 s on 4 vCPUs (Intel Xeon).", "Together these used 69 vCPU-minutes."]}}